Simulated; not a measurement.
{"formula": "Cu3Rh3S8", "space_group": "R-3m", "property": "electric field gradients and quadrupole couplings", "method": {"name": "r²SCAN", "program": "dft", "known_error": "In our tests on 74 crystals, 83 quadrupole couplings of various elements lay typically 10% from the measured ones, and within 25% four times in five, though small ones can be far off."}, "notes": ["The gradients are for atoms at rest. Vzz is the tensor's principal value of largest size. A coupling is the size of eQVzz/h, for the isotope's tabulated quadrupole moment Q (Stone, IAEA, INDC(NDS)-0833, 2021). A site's number counts its element's sites in the structure's order."], "caution": "Some of these results are doubtful; see the notes after them.", "values": {"sites": {"Cu1": {"Vzz_1e21_V_per_m2": -0.42, "asymmetry": 0.0, "Vzz_axis": "along c", "isotope": "63Cu", "quadrupole_coupling_size_MHz": 2.26, "highest_NQR_line_MHz": 1.13}, "Cu2": {"Vzz_1e21_V_per_m2": 0.66, "asymmetry": 0.0, "Vzz_axis": "along c (towards a neighbouring S)", "isotope": "63Cu", "quadrupole_coupling_size_MHz": 3.52, "highest_NQR_line_MHz": 1.76}, "Rh": {"Vzz_1e21_V_per_m2": -4.39, "asymmetry": 0.11}, "S1": {"Vzz_1e21_V_per_m2": 0.47, "asymmetry": 0.0, "isotope": "33S", "quadrupole_coupling_size_MHz": 0.791, "highest_NQR_line_MHz": 0.395}, "S2": {"Vzz_1e21_V_per_m2": 2.93, "asymmetry": 0.14, "isotope": "33S", "quadrupole_coupling_size_MHz": 4.92, "highest_NQR_line_MHz": 2.47}}}, "structure": {"cell": {"a": 6.942, "c": 16.889}, "sites": [["Cu", "3a", 0, 0, 0], ["Cu", "6c", 0, 0, 0.3764], ["Rh", "9d", 0.5, 0, 0.5], ["S", "6c", 0, 0, 0.2407], ["S", "18h", 0.1551, 0.8449, 0.0866]], "relaxed_in": "r²SCAN", "starting_structure": "a calculated one from the Alexandria database"}, "ground_state": {"method": "r²SCAN", "program": "dft", "energy_above_hull_meV_per_atom": 37, "magnetic_order": "none"}, "notes_on_the_results": {"notes": ["At Cu1, a coarser mesh of k-points changes the gradient by 10%.", "By Löwdin's projections, Cu1's d orbitals hold 9.47 electrons, and dxy + dx²−y² − (dxz + dyz)/2 − dz² is −0.01, with z along the axis of Vzz; Cu2's d orbitals hold 9.64 electrons, and dxy + dx²−y² − (dxz + dyz)/2 − dz² is +0.02, with z along the axis of Vzz. These counts move charge from anions to cations, so they compare only between sites with like neighbours, and to about 0.03 electron. A positive imbalance makes Vzz more positive, but uneven p orbitals, which aren't counted, often outweigh it.", "At Rh, S1 and S2, a coarser mesh of k-points may change the gradient by up to a quarter, or by 0.04 × 10²¹ V/m² where it is small."]}, "run_times": {"this_property": ["r²SCAN single point with electric field gradients (14 atoms, 9×9×9 k-mesh): 15 s on 16 vCPUs (Intel Xeon).", "r²SCAN single point with electric field gradients (14 atoms, 7×7×7 k-mesh): 38 s on 4 vCPUs (Intel Xeon).", "r²SCAN single point (14 atoms, 7×7×7 k-mesh): 51 s on 4 vCPUs (Intel Xeon).", "Together these used 9.9 vCPU-minutes."]}}